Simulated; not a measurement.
{"formula": "CsGeON", "space_group": "Pca2_1", "property": "electric field gradients and quadrupole couplings", "method": {"name": "r²SCAN", "program": "dft", "known_error": "In our tests on 74 crystals, 83 quadrupole couplings of various elements lay typically 10% from the measured ones, and within 25% four times in five, though small ones can be far off."}, "notes": ["The gradients are for atoms at rest. Vzz is the tensor's principal value of largest size. A coupling is the size of eQVzz/h, for the isotope's tabulated quadrupole moment Q (Stone, IAEA, INDC(NDS)-0833, 2021).", "The remaining notes are on the crystal's structure and ground state.", "The gap in r²SCAN is typically 20 to 30% too narrow, by our tests."], "structure": {"cell": {"a": 5.871, "b": 9.493, "c": 5.325}, "sites": [["Cs", "4a", 0.0292, 0.1525, 0], ["Ge", "4a", 0.0958, 0.5762, 0.0309], ["O", "4a", 0.0427, 0.7553, 0.9987], ["N", "4a", 0.1285, 0.5304, 0.3726]], "relaxed_in": "r²SCAN", "starting_structure": "a guess, made by putting other elements into another crystal's structure, and relaxing or resizing it with learned potentials"}, "values": {"sites": {"Cs": {"Vzz_1e21_V_per_m2": 10.4, "asymmetry": 0.8, "isotope": "133Cs", "quadrupole_coupling_size_MHz": 0.861, "highest_NQR_line_MHz": 0.172}, "Ge": {"Vzz_1e21_V_per_m2": -5.82, "asymmetry": 0.45, "isotope": "73Ge", "quadrupole_coupling_size_MHz": 27.6, "highest_NQR_line_MHz": 4.52}, "O": {"Vzz_1e21_V_per_m2": 9.84, "asymmetry": 0.12, "isotope": "17O", "quadrupole_coupling_size_MHz": 6.09, "highest_NQR_line_MHz": 1.82}, "N": {"Vzz_1e21_V_per_m2": -7.49, "asymmetry": 0.09, "Vzz_axis": "at 86° to its shortest bond (to Ge)", "isotope": "14N", "quadrupole_coupling_size_MHz": 3.7, "highest_NQR_line_MHz": 2.86}}}, "ground_state": {"method": "r²SCAN", "program": "dft", "energy_above_hull_meV_per_atom": 0, "magnetic_order": "none"}, "notes_on_the_results": {"notes": ["Among the atoms of N, Vzz lies along 4 different directions.", "By Löwdin's projections, N's p orbital along the axis of Vzz holds 1.69 electrons, and the two across it 1.37 each on average. These counts move charge from anions to cations, so they compare only between sites with like neighbours, and to about 0.03 electron. In our tests such counts followed large changes of a gradient, but not always those of about 10%."]}, "run_times": {"this_property": ["r²SCAN single point with electric field gradients (16 atoms, 144 k-points): 39 s on 4 vCPUs (Intel Xeon).", "r²SCAN single point (16 atoms, 144 k-points): 62 s on 4 vCPUs (Intel Xeon).", "Together these used 6.7 vCPU-minutes."]}}